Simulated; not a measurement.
{"formula": "Ca3Pd7Au2", "space_group": "R-3m", "property": "optical response and colour of a metal", "method": {"name": "r²SCAN", "program": "dft", "known_error": "In our tests on 21 metals, its reflectance near 633 nm missed the measured one by 4 percentage points in the median, but by 19 to 28 in copper, TiN and AuAl₂, and in an earlier test by 38 in VN."}, "notes": ["The spectrum is that of independent particles, without local fields or spin–orbit coupling. The free electrons' damping isn't calculated, but taken as 0.1 eV. The transitions between bands are smeared by 0.1 eV, and their lifetimes, which would smooth peaks and dips, are left out.", "A reflectance is a flat surface's at normal incidence, and the colour is that of its mirror reflection in daylight. They and ε are means over polarisations. The film is free-standing and has that mean ε, and the sunlight is AM1.5G. The sphere is far smaller than the wavelength, and a value for a range is a mean over photon energy.", "The lowest plasmon is taken as the first energy at which ε₁ rises through zero with an ε₂ under 2, or under 5 if that zero is sharp. The strongest peak of energy loss can lie far higher. Over 8 eV ε₁ often grazes zero, so the plasmon can be many eV wide, and another zero could have counted. Its energy hasn't been tested against measurement."], "values": {"unscreened_plasma_energy_of_free_electrons_eV": 3.37, "least_unscreened_plasma_energy_over_polarisations_eV": 3.1, "polarisation_of_plasmon_and_onset": "across c", "lowest_plasmon_eV": 8.9, "interband_onset_eV": null, "reflectance_percent": {"450 nm": 52, "550 nm": 59, "633 nm": 62, "650 nm": 63}, "permittivity_at_633_nm": {"ε1": -8.6, "ε2": 20}, "interband_ε2": {"0.5 eV": 39, "0.75 eV": 32, "1 eV": 42, "1.25 eV": 42, "1.5 eV": 32, "2 eV": 19, "3 eV": 9.6, "5 eV": 4.9}, "plasmonic_quality_−ε1/ε2_at_633_nm": 0.44, "colour_CIELAB": {"L*": 81, "a*": 2, "b*": 7, "C*": 7}, "sunlight_absorbed_by_an_opaque_piece_percent": 39, "daylight_through_a_10_nm_film_percent": 28, "width_of_hyperbolic_range_eV": 0.0, "absorption_of_a_small_sphere_in_water_um2_per_um3": {"400 to 700 nm": 20, "700 to 1350 nm": 4.2}, "mean_interband_ε2_from_800_to_2500_nm": 37}, "structure": {"cell": {"a": 5.407, "c": 26.756}, "sites": [["Ca", "3a", 0, 0, 0], ["Ca", "6c", 0, 0, 0.1402], ["Pd", "3b", 0, 0, 0.5], ["Pd", "18h", 0.1656, 0.8344, 0.248], ["Au", "6c", 0, 0, 0.3331]], "relaxed_in": "r²SCAN", "starting_structure": "a calculated one from the Alexandria database"}, "ground_state": {"method": "r²SCAN", "program": "dft", "energy_above_hull_meV_per_atom": 0, "magnetic_order": "none"}, "notes_on_the_results": {"notes": ["The free electrons' plasma energy is 3.37 eV (3.5 across c and 3.1 along c). The plasmon is given for light polarised across c, where the crystal conducts best. That polarisation's ε₁ first rises through zero at 0.77 eV, but with an ε₂ of 32 that is too damped to count as a plasmon. The lowest zero that is sharp, or has little loss, is the plasmon at 8.90 eV.", "Up to 8 eV, the mean ε₂ of the transitions between bands has a local peak of 43 at 1.1 eV. For light polarised across c, the ε₂ of the transitions between bands is already over 1 at 0.3 eV, the lowest energy that is looked at, so no onset is given. A clear window, in which it stays under 1 just above the plasmon, is looked for only where the plasmon lies under 5 eV.", "At 633 nm, by axis, ε is −5.6 + 18i across c and −15 + 23i along c. Depending on the polarisation, it reflects 59% across c and 70% along c, a contrast of 11 points.", "The absorption of a small sphere of it in water has no strong, clear peak between 0.5 and 5 eV, but rises to 92 μm² per μm³ by 5 eV. The sphere's plasmon needs ε₁ near −3.5 and a small ε₂.", "From 0.53 eV to 0.76 eV, ε₁ is negative for one polarisation and positive for another, and that is the widest of several such stretches. But to count as hyperbolic it has to be larger in size than ε₂ in both, and no such range is 0.05 eV wide. Within that stretch it comes nearest at 0.62 eV, where ε is −11 + 34i across c and 14 + 38i along c."]}, "run_times": {"this_property": ["r²SCAN single point with independent-particle optics (12 atoms, 256 k-points, 214 bands, k·p interpolation between the k-points): 2.6 min on 4 vCPUs (AMD EPYC)."]}}